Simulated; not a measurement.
{"formula": "Ag2PbPdCl8", "space_group": "P2/m", "property": "relaxed structure and formation energy", "method": {"name": "r²SCAN+rVV10", "program": "dft"}, "notes": ["A learned potential took the relaxation's first steps, and DFT finished it. No distortion of lower symmetry was looked for, except any that an order of spins or orbitals brings, so the crystal may be unstable against one.", "The hull is built from a list of measured and predicted phases of these elements, in the same method. Most of those were relaxed by a learned potential and then loosely by DFT, which in a few left the potential's cell as it was.", "In our tests the cohesive energies of 22 transition metals missed by 0.4 eV per atom on average, and a compound carries its elements' errors in proportion.", "Without spin–orbit coupling, which lowers free atoms of Tl, Pb, Bi and Po, the cohesive energy is too high.", "A label such as Cl1 counts that element's sites, in the structure's order.", "Our list of phases has no other structure of this formula, so none was compared.", "r²SCAN+rVV10 puts Cu's and Ag's filled d levels too high, so such a compound's gap is typically 1 to 2 eV too narrow, and can close."], "caution": "Some of these results are doubtful; see the notes after them.", "values": {"formation_energy_eV_per_atom": -0.816, "energy_above_hull_meV_per_atom": 52, "cohesive_energy_eV_per_atom": 2.85, "band_gap_eV": 0.0, "states_at_fermi_level_per_eV_per_atom": 0.1, "unenhanced_sommerfeld_coefficient_mJ_per_K2_per_mol_of_atoms": 0.22, "density_g_per_cm3": 4.6, "volume_Å3_per_atom": 24.46, "magnetic_order": "none", "formation_energy_with_spin_orbit_eV_per_atom": -0.791, "band_gap_with_spin_orbit_eV": 0.0, "states_at_fermi_level_with_spin_orbit_per_eV_per_atom": 0.1, "dimensions_of_bonding": 3, "is_polar": false, "nearest_neighbours_Å": {"Pd–Cl": 2.37, "Ag–Cl": 2.6, "Pb–Cl": 2.78}, "neighbours": {"Ag": "6 Cl (2 at 2.60, 2 at 2.66 and 2 at 2.71 Å) [AgCl₆ octahedron, angles 74 to 98°]", "Pb": "6 Cl (2 at 2.78 and 4 at 2.91 Å) [PbCl₆ octahedron, angles 72 to 108°]", "Pd": "6 Cl (4 at 2.37 and 2 at 2.40 Å) [PdCl₆ octahedron]", "Cl1": "2 Ag at 2.66 Å and 1 Pb at 2.78 Å", "Cl2": "1 Pd at 2.40 Å and 2 Ag at 2.71 Å", "Cl3": "1 Pd at 2.37 Å, 1 Ag at 2.60 Å and 1 Pb at 2.91 Å"}, "shortest_distances_of_other_pairs_Å": {"Ag–Ag": 3.76, "Pb–Pd": 4.0}, "lowest_mixture_of_other_formulas": [{"formula": "Ag2PdCl6", "space_group": "Pnnm", "share_of_atoms": 0.75, "formation_energy_eV_per_atom": -0.67, "structure_is_from": "OQMD"}, {"formula": "PbCl2", "space_group": "Pnma", "share_of_atoms": 0.25, "formation_energy_eV_per_atom": -1.464, "structure_is_from": "the Materials Project"}], "energy_above_that_mixture_meV_per_atom": 52}, "structure": {"cell": {"a": 5.983, "b": 7.996, "c": 6.135, "beta": 89.3}, "sites": [["Ag", "2i", 0, 0.2651, 0], ["Pb", "1g", 0.5, 0, 0.5], ["Pd", "1h", 0.5, 0.5, 0.5], ["Cl", "2m", 0.2265, 0, 0.1374], ["Cl", "2n", 0.2574, 0.5, 0.1918], ["Cl", "4o", 0.2697, 0.2943, 0.6664]], "relaxed_in": "r²SCAN+rVV10", "before_relaxation": {"source": "a calculated one from the Alexandria database", "space_group": "P2/m", "cell": {"a": 6.215, "b": 8.015, "c": 6.332, "beta": 91.62}, "sites": [["Ag", "2i", 0, 0.2655, 0], ["Pb", "1g", 0.5, 0, 0.5], ["Pd", "1h", 0.5, 0.5, 0.5], ["Cl", "2m", 0.214, 0, 0.146], ["Cl", "2n", 0.2304, 0.5, 0.1991], ["Cl", "4o", 0.2923, 0.2947, 0.6734]]}}, "notes_on_the_results": {"notes": ["The values with spin–orbit coupling rest on a further run, with no atom moved. All the others leave it out. In our tests on four compounds of Pb, formation energies lay 0.12 eV per atom below measured enthalpies on average without the coupling, and 0.03 below with it. The coupling's change in the states at the Fermi level is only rough, above all near a band's edge, since its tetrahedra aren't corrected for the bands' curvature.", "The states at the Fermi level are averaged over about 0.1 eV. Its bands overlap so little that this average may be what gives it most of them, so they and the Sommerfeld coefficient are only rough.", "Through its 6 Cl, Ag shares edges with 2 Ag, and corners with 4 Pb and 4 Pd. Through its 6 Cl, Pb shares edges with 2 Pd, and corners with 8 Ag. Through its 6 Cl, Pd shares edges with 2 Pb, and corners with 8 Ag.", "The formation energy is relative to fcc Ag, fcc Pb, fcc Pd (ferromagnetic in r²SCAN+rVV10, unlike the real metal; the moments lower that metal by about 10 meV per Pd atom) and Cl₂ molecules.", "No lower state came from starting with parallel or opposed spins.", "Any gap is under 0.05 eV, as the valence and conduction bands touch or nearly do. They are at most 0.04 eV apart.", "With spin–orbit coupling any gap is at most 0.04 eV."], "on_the_method": {"known_error": "On compounds with a large volume per atom in our tests, it missed measured formation enthalpies by 0.06 eV per atom and volumes by 1.7% on average. Its competing phases and elements may have used any of our builds. Put on one zero, their energies agreed within 0.13 meV per atom in nine of ten, but about one magnetic run in fifty ended in another state."}}, "run_times": {"relaxation_and_ground_state": ["The learned potential PET-MAD, first guess at the structure, which DFT may not use (12 atoms): 11 s on 4 vCPUs (AMD EPYC).", "r²SCAN+rVV10 single point, 4 runs (12 atoms): from 18 s (72 k-points, light settings) to 28 s (36 k-points, spin-polarised) on 4 vCPUs (Intel Xeon), summing to 84 s.", "r²SCAN+rVV10 single point, 14 runs: from 5 s (12 atoms, 72 k-points, spin-polarised, light settings) to 47 s (24 atoms, 32 k-points, spin-polarised, light settings) on 16 vCPUs, summing to 3.8 min.", "r²SCAN+rVV10 relaxation (12 atoms, 72 k-points, 6 steps): 14 s on 16 vCPUs (Intel Xeon).", "r²SCAN+rVV10 single point with band energies, 3 runs (12 atoms, 150 k-points): from 8 s (bands at 256 k-points) to 12 s (bands at 17 k-points) on 16 vCPUs, summing to 30 s.", "r²SCAN+rVV10 single point with density of states (12 atoms, 64 k-points, 512-point k-mesh for the density of states): 25 s on 16 vCPUs (Intel Xeon).", "r²SCAN+rVV10+SOC single point with density of states (12 atoms, 64 k-points, 512-point k-mesh for the density of states): 3.3 min on 16 vCPUs (Intel Xeon).", "r²SCAN+rVV10+SOC single point with band energies (12 atoms, 64 k-points, bands at 12 k-points): 9 s on 16 vCPUs (AMD EPYC).", "Together these used 2.3 vCPU-hours."]}}